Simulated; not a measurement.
{"formula": "BaAu2SnSe3S", "space_group": "P1", "property": "second-order optical susceptibility", "method": {"name": "r²SCAN perturbation theory to third order, for the electrons at low frequency with the ions held, on the structure from r²SCAN+rVV10", "program": "The DFT code, with our own scripts for the figures over directions", "known_error": "In our tests on CdTe, ZnGeP₂, GaAs and ZnO, whose gaps in r²SCAN are under 1.5 eV, the largest entries were 1.2, 1.2, 1.35 and 3.2 times those measured with infrared light (ZnO's by Zu et al., arXiv:2304.14532), and a smaller entry was far rougher."}, "notes": ["The response has local fields but no excitons, and keeps r²SCAN's own gap, which is about 0.9 eV on its k-mesh, though a mesh can miss the band edges.", "d is half of χ⁽²⁾, in Voigt's notation with x along a and y in the plane of a and b. Symmetry, and Kleinman's at low frequency, gives the entries that aren't listed, and all change sign in the inverted crystal.", "A powder's d is Kurtz and Perry's root mean square over orientations, which ignores phase matching. The largest d is a size, without its sign.", "Where a cation has a lone pair, as Pb, Bi and Sn can, r²SCAN can greatly overstate the polar distortion, as it did in PbTiO₃ and Sn₂P₂S₆.", "The values leave out spin–orbit coupling."], "caution": "The crystal's structure or ground state is in some doubt; see the notes after the results.", "structure": {"cell": {"a": 6.632, "b": 6.685, "c": 6.706, "alpha": 103.27, "beta": 119.15, "gamma": 106.07}, "sites": [["Ba", "1a", 0, 0, 0], ["Au", "1a", 0.4979, 0.6773, 0.1761], ["Au", "1a", 0.5022, 0.3133, 0.837], ["Sn", "1a", 0.9932, 0.4906, 0.4942], ["Se", "1a", 0.0248, 0.4917, 0.8902], ["Se", "1a", 0.3996, 0.4912, 0.5414], ["Se", "1a", 0.9714, 0.8594, 0.4651], ["S", "1a", 0.6154, 0.1457, 0.1185]], "relaxed_in": "r²SCAN+rVV10", "starting_structure": "a calculated one from the Open Quantum Materials Database"}, "values": {"powder_d_pm_per_V": 20.9, "largest_d_with_pump_and_harmonic_polarised_alike_pm_per_V": 41.3, "light_polarised_for_that_d": "at θ = 74° from z and φ = −6° from x", "d_pm_per_V": {"d11": 33.9, "d22": 21.1, "d31": 15.1, "d23": -12.6, "d16": -6.91, "d12": -5.9, "d13": -5.44, "d33": 4.31, "d14": 3.76, "d32": -0.15}, "refractive_indices_for_light_polarised": {"at θ = 51° from z and φ = 137° from x": 2.468, "at θ = 82° from z and φ = −126° from x": 2.653, "at θ = 40° from z and φ = −27° from x": 2.875}, "miller_ratio_pm_per_V": 0.09}, "ground_state": {"method": "r²SCAN+rVV10", "program": "dft", "energy_above_hull_meV_per_atom": 27, "magnetic_order": "none"}, "notes_on_the_results": {"notes": ["Miller's ratio is the powder's d over the cube of the mean linear susceptibility. The run bounds its own numerical error at 0.18 pm/V in an entry of d.", "The remaining notes are on the crystal's structure and ground state.", "At its size, the gap in r²SCAN+rVV10 is typically 20 to 40% too narrow, by our tests, and can be under half the real one."]}, "run_times": {"this_property": ["r²SCAN DFPT Raman tensors and χ⁽²⁾ with their ground state (8 atoms, 4×4×4 k-mesh, 252-point k-mesh for the density and further k-points of its own for the field's response): 15 min on 16 vCPUs (AMD EPYC)."]}}